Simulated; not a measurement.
{"formula": "Na3LiPb3O8", "space_group": "R-3m", "property": "orbital make-up of the electronic states", "method": {"name": "r²SCAN, with Löwdin's projections of the states", "program": "our DFT code", "known_error": "In our tests on 61 crystals, our DFT code and VASP agreed within 0.05 eV on a centre and 1 point on a share nine times in ten, but another choice of orbitals often changes a share by 10 to 60% of itself, and typically moves a centre by 0.1 eV, or by 0.3 for an early metal's d and 0.7 for a metal's p."}, "notes": ["Our DFT code projects the states on free atoms' orbitals, made orthogonal by Löwdin's method, and our own script averages over energy, so counts and shares are approximate.", "A shell's centre is the mean energy of the middle 80% of its filled states, over all its element's atoms, and its marks are the means around their 10% and 90% points. Its count includes its share of the bonds, so a formally empty shell has one too.", "What a shell has below the lowest energy that is counted, as in the 2s bands of N, O and F, is left out, so its count can be short.", "Energies are from the valence-band top, and states are counted down to −12 eV, or −17 for Pb 6s. A shell may have gaps between its marks, so its centre is a mean and needn't be a level. Weight in a distant band can pull a mark far out, and the centre too.", "The shares of the highest filled and the lowest empty state are means over any states that are degenerate with them. Those within 0.3 eV can differ, since a flatter band nearby can outweigh that state.", "These states are calculated without spin–orbit coupling, which would split Pb 6p.", "The remaining notes are on the crystal's structure and ground state.", "The gap in r²SCAN is typically 20 to 30% too narrow, by our tests."], "caution": "Some of these results are doubtful; see the notes after them.", "values": {"filled_shells": {"Pb 6s": {"electrons_per_atom": 1.0, "centre_eV": -6.73, "lower_mark_eV": -7.1, "upper_mark_eV": -6.1}, "Pb 6p": {"electrons_per_atom": 0.9, "centre_eV": -3.08, "lower_mark_eV": -4.1, "upper_mark_eV": -1.9}, "O 2p": {"electrons_per_atom": 5.0, "centre_eV": -1.63, "lower_mark_eV": -4.5, "upper_mark_eV": -0.2}}, "shares_within_0.3_eV_of_the_valence_band_top_percent": {"O 2p": 98, "the rest": 2}, "shares_within_0.3_eV_of_the_conduction_band_bottom_percent": {"O 2p": 40, "Pb 6s": 19, "the rest": 41}, "shares_of_the_highest_filled_state_percent": {"O 2p": 99, "the rest": 1}, "shares_of_the_lowest_empty_state_percent": {"O 2p": 36, "Pb 6s": 18, "the rest": 46}}, "structure": {"cell": {"a": 6.51, "c": 16.479}, "sites": [["Na", "9d", 0.5, 0, 0.5], ["Li", "3a", 0, 0, 0], ["Pb", "9e", 0.5, 0, 0], ["O", "6c", 0, 0, 0.2549], ["O", "18h", 0.1646, 0.8354, 0.5997]], "relaxed_in": "r²SCAN", "starting_structure": "a calculated one from the Alexandria database"}, "ground_state": {"method": "r²SCAN", "program": "our DFT code", "energy_above_hull_meV_per_atom": 60, "magnetic_order": "none"}, "notes_on_the_results": {"notes": ["The rest of the states lies in shells that aren't named, such as most elements' outer s, or in no orbital, as between the atoms. At the conduction-band bottom it is so large that the named shells are a poor description. Most metals' empty p shells aren't projected on, so their neighbours' counts and shares take in part of that weight."]}, "run_times": {"this_property": ["Our DFT code, r²SCAN single point with density of states (15 atoms, 5×5×5 k-mesh, 11×11×11 k-mesh for the density of states): 17 s on 16 vCPUs (Intel Xeon)."]}}